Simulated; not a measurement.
{"formula": "CaIr2ZnSi", "space_group": "P4/nmm", "property": "surface energy and work function", "of": {"face": "(0 0 1)", "terminations": ["Ir, with Ca at 0.98 Å beneath it as cut", "2 Zn, with Ir at 1.52 Å beneath it as cut"]}, "method": {"name": "r²SCAN on a slab", "program": "dft", "known_error": "In our r²SCAN tests, work functions were 0.2 eV too low on average and up to 0.7 (37 faces of 16 crystals), and five elements' mean surface energies within 21% of measurement; compounds' are untested."}, "notes": ["The surface stress is rough: in our test on one face of a metal, it went from 0.8 to 1.9 N/m with the mesh and the thickness.", "The cut breaks 23.8 Ca–Zn (3.24 Å) and 23.8 Ir–Zn (2.55 Å) bonds per nm², for the two new faces together.", "The slab's two sides differ, so its energy and stress are their means, and any pair of numbers is in the order of the terminations.", "The slab is bare and stoichiometric. A learned potential (PET-OMat) chose its cut and starting positions, from which r²SCAN relaxed it, with its middle held. A reconstruction may have been missed, and no other thickness was tried.", "The values leave out spin–orbit coupling."], "values": {"mean_surface_energy_J_per_m2": 1.54, "work_function_eV": [3.94, 3.8], "mean_tensile_surface_stress_averaged_over_directions_N_per_m": 1.1, "outer_atoms_move_out_from_slab_middle_A": [{"Ir": -0.14}, {"Zn": -0.09}]}, "structure": {"origin_choice": 2, "cell": {"a": 4.101, "c": 10.149}, "sites": [["Ca", "2c", 0.25, 0.25, 0.2533], ["Ir", "2a", 0.75, 0.25, 0], ["Ir", "2c", 0.25, 0.25, 0.6498], ["Zn", "2b", 0.75, 0.25, 0.5], ["Si", "2c", 0.25, 0.25, 0.878]], "relaxed_in": "r²SCAN", "starting_structure": "a guess, made by putting other elements into another crystal's structure, and relaxing or resizing it with learned potentials", "slab": {"atoms": 20, "thickness_A": 20.3, "surface_cell": {"a": 4.1, "b": 4.1, "gamma": 90.0}}}, "ground_state": {"method": "r²SCAN", "program": "dft", "energy_above_hull_meV_per_atom": 0, "magnetic_order": "none"}, "notes_on_the_results": {"notes": ["Another cut of this face gives 1.74 J/m², as the mean of its two sides."]}, "run_times": {"this_property": ["The learned potential PET-OMat, first guess at the structure, which DFT may not use (10 atoms): 7 s on 4 vCPUs (Intel Xeon).", "The learned potential PET-OMat, screening and relaxations of candidate slabs, 3 runs (at most 112 atoms): from 27 s (1 face) to 4.1 min (13 faces) on 16 vCPUs, summing to 5.0 min.", "r²SCAN relaxation in a fixed cell, 4 runs (cell with vacuum): from 14 s (20 atoms, 81 k-points, 4 steps) to 93 s (50 atoms, 28 k-points, 5 steps) on 16 vCPUs, summing to 2.5 min.", "r²SCAN single point, 7 runs: from 15 s (10 atoms, 1,372 k-points) to 85 s (50 atoms, 50 k-points, cell with vacuum) on 16 vCPUs (Intel Xeon), summing to 5.1 min.", "Together these used 3.4 vCPU-hours.", "These runs were for 4 cuts of its faces together."]}}